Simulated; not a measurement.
{"formula": "CuAlSe2", "space_group": "I-42d", "property": "second-order optical susceptibility", "method": {"name": "r²SCAN perturbation theory to third order, for the electrons at low frequency with the ions held", "program": "The DFT code for the response and 0.2.0 for the crystal's structure, with our own scripts for the figures over directions", "known_error": "In our tests on 17 crystals with gaps over 1.5 eV in r²SCAN, a main entry was typically 15% from the one measured with infrared light and at worst 3 times it, in NaNO₂, and small entries were far rougher."}, "notes": ["The response has local fields but no excitons, and keeps r²SCAN's own gap, which is about 1.5 eV on its k-mesh, though a mesh can miss the band edges.", "d is half of χ⁽²⁾, in Voigt's notation with x, y and z along a, b and c. Symmetry, and Kleinman's at low frequency, gives the entries that aren't listed, and all change sign in the inverted crystal.", "A powder's d is Kurtz and Perry's root mean square over orientations, which ignores phase matching. The largest d is a size, without its sign.", "Miller's ratio is the powder's d over the cube of the mean linear susceptibility.", "Where copper's 3d shell is filled, it lies too high in r²SCAN, which tends to make the gap far too narrow, so the electrons' response may be several times too large.", "A direction in square brackets is a lattice vector's.", "The remaining notes are on the crystal's structure and ground state.", "r²SCAN puts Cu's and Ag's filled d levels too high, so such a compound's gap is typically 0.6 to 1.1 eV too narrow, and can close."], "values": {"powder_d_pm_per_V": 1.62, "largest_d_with_pump_and_harmonic_polarised_alike_pm_per_V": 2.21, "light_polarised_for_that_d": "along [221]", "d_pm_per_V": {"d14": 1.92}, "refractive_indices_for_light_polarised": {"across c": 2.645, "along c": 2.633}, "miller_ratio_pm_per_V": 0.008}, "measured": ["Measured: refractive index 2.4969 (at 1500 nm, in the basal plane).", "Measured: refractive index 2.6489 (at 600 nm, along c).", "Measured: refractive index 2.7794 (at 500 nm, in the basal plane).", "Measured: refractive index 2.7886 (at 500 nm, along c).", "Measured: refractive index 2.4533 (at 5000 nm, along c)."], "structure": {"cell": {"a": 5.595, "c": 11.046}, "sites": [["Cu", "4a", 0, 0, 0], ["Al", "4b", 0, 0, 0.5], ["Se", "8d", 0.2526, 0.25, 0.125]], "relaxed_in": "r²SCAN", "starting_structure": "a measured one from the Crystallography Open Database"}, "ground_state": {"method": "r²SCAN", "program": "dft", "energy_above_hull_meV_per_atom": 0, "magnetic_order": "none"}, "notes_on_the_results": {"notes": ["The structure was relaxed with older ones."]}, "run_times": {"this_property": ["r²SCAN DFPT Raman tensors and χ⁽²⁾ with their ground state (8 atoms, 6×6×6 k-mesh, further k-points of its own for the field's response): 4.3 min on 16 vCPUs (Intel Xeon)."]}}